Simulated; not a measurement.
{"formula": "AcBrCl2", "space_group": "Pm", "property": "band gap", "method": {"name": "HSE06, without phonons or spin–orbit coupling, but for the values that name the coupling", "program": "dft"}, "notes": ["The change that spin–orbit coupling makes to the gap is from HSE06 made self-consistent with it.", "Coordinates of k are in the reciprocal axes of the conventional cell."], "structure": {"cell": {"a": 7.657, "b": 4.6, "c": 7.76, "beta": 118.53}, "sites": [["Ac", "1a", 0, 0, 0], ["Ac", "1b", 0.331, 0.5, 0.6649], ["Br", "1a", 0.0221, 0, 0.416], ["Br", "1a", 0.5833, 0, 0.6062], ["Cl", "1a", 0.3641, 0, 0.9382], ["Cl", "1b", 0.2642, 0.5, 0.2416], ["Cl", "1b", 0.7424, 0.5, 0.0154], ["Cl", "1b", 0.9809, 0.5, 0.7382]], "relaxed_in": "r²SCAN+rVV10", "starting_structure": "a guess, made by putting other elements into another crystal's structure, and relaxing or resizing it with learned potentials"}, "values": {"band_gap_eV": 5.8, "gap_type": "direct", "valence_top_at": "Γ", "conduction_bottom_at": "Γ", "least_direct_gap_eV": 5.8, "band_gap_with_spin_orbit_eV": 5.65, "least_direct_gap_with_spin_orbit_eV": 5.65}, "ground_state": {"method": "r²SCAN+rVV10", "program": "dft", "energy_above_hull_meV_per_atom": 2, "band_gap_eV": 5.08, "band_gap_with_spin_orbit_eV": 4.96, "magnetic_order": "none"}, "notes_on_the_results": {"notes": ["The valence bands are as high at the zone-boundary point k = (0.5, 0, −0.5), to within 0.01 eV."], "on_the_method": {"known_error": "In our tests on ten ionic halides to which it gave 4 to 6 eV, HSE06 was 1.1 to 2.6 eV narrower than the measured band gap."}}, "run_times": {"this_property": ["HSE06 single point with band energies, 2 runs (8 atoms): 15 s (20 k-points, bands at 2 k-points) and 16 s (24 k-points, bands at 4 k-points) on 16 vCPUs (AMD EPYC).", "HSE06+SOC single point with band energies (8 atoms, 20 k-points, bands at 2 k-points): 7.5 min on 32 vCPUs (AMD EPYC).", "Together these used 4.1 vCPU-hours."]}}